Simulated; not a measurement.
{"formula": "Ba2Pd(AsO4)2", "space_group": "C2/m", "property": "Seebeck coefficient against doping and temperature", "of": {"carriers": "electrons"}, "method": {"name": "Boltzmann equation at a constant relaxation time, on r²SCAN's bands with spin–orbit coupling", "program": "The DFT code and BoltzTraP2 26.3.1", "known_error": "In our only tests with gaps over 1 eV in r²SCAN, on three oxides and TiCoSb, whose gaps reach 2.2 eV, it fell short of all 14 measured coefficients, typically by a third."}, "notes": ["BoltzTraP2 interpolated the bands from 194 k-points that symmetry leaves distinct, and misses further points near the edges by about 1 meV.", "Each mass is that of one parabolic band with as many electrons and the same conductivity or Seebeck coefficient.", "While one sign of carrier conducts, the coefficient depends on how the relaxation time changes with energy, and not on its length. The second set of values has scattering in proportion to the density of states, which in doped crystals missed measurements by more, nearly always falling short, and sometimes had the wrong sign.", "The highest power factor is sought among the dopings of 10¹⁷ to 10²¹ per cm³ that give the coefficient the carriers' own sign, and leave the Fermi level within 0.5 eV of the gap.", "Doping only moves the Fermi level in the static crystal's bands, which is crude at 10²¹ per cm³. Phonon drag and polarons are left out, and whether the crystal can be so doped or so heated isn't calculated.", "The remaining notes are on the crystal's structure and ground state.", "In our tests on compounds of Rh, Ir, Pd, Pt or Au with oxygen or a halogen, the gap in r²SCAN was typically 30 to 50% narrower than HSE06's, which may itself be too wide."], "caution": "Some of these results are doubtful; see the notes after them.", "values": {"net_doping_per_cm3": [1e+18, 1e+19, 1e+20, 1e+21], "seebeck_coefficient_microvolt_per_K": {"300 K": [-709, -510, -312, -107], "600 K": [-746, -547, -348, -141], "900 K": [-763, -564, -365, -159]}, "seebeck_coefficient_with_scattering_by_density_of_states_microvolt_per_K": {"300 K": [-734, -536, -339, -143], "600 K": [-781, -583, -384, -176], "900 K": [-796, -597, -398, -189]}, "seebeck_coefficient_by_axis_microvolt_per_K": {"best conducting": {"300 K": [-711, -513, -314, -108], "600 K": [-747, -548, -349, -142], "900 K": [-764, -565, -366, -159]}, "second": {"300 K": [-639, -440, -240, -22], "600 K": [-671, -472, -272, -59], "900 K": [-690, -492, -292, -82]}, "third": {"300 K": [-728, -530, -331, -121], "600 K": [-764, -565, -366, -159], "900 K": [-788, -590, -391, -187]}}, "conductivity_over_relaxation_time_1e18_per_ohm_m_s": {"300 K": [0.012, 0.12, 1.2, 12], "600 K": [0.011, 0.11, 1.1, 11], "900 K": [0.011, 0.11, 1.1, 11]}, "conductivity_over_relaxation_time_by_axis_1e18_per_ohm_m_s": {"best conducting": {"300 K": [0.034, 0.34, 3.4, 34], "600 K": [0.033, 0.33, 3.3, 33], "900 K": [0.032, 0.32, 3.2, 32]}, "second": {"300 K": [0.0012, 0.012, 0.11, 0.55], "600 K": [0.00062, 0.0061, 0.059, 0.37], "900 K": [0.00042, 0.0042, 0.04, 0.28]}, "third": {"300 K": [0.00011, 0.0011, 0.011, 0.12], "600 K": [0.00012, 0.0012, 0.012, 0.12], "900 K": [0.00013, 0.0013, 0.013, 0.13]}}, "fermi_level_above_the_conduction_band_bottom_eV": {"300 K": [-0.16, -0.1, -0.04, 0.04], "600 K": [-0.36, -0.24, -0.12, 0.03], "900 K": [-0.56, -0.38, -0.2, 0.01]}, "conductivity_mass_in_electron_masses": {"300 K": [2.4, 2.4, 2.4, 2.4], "600 K": [2.5, 2.5, 2.5, 2.5], "900 K": [2.6, 2.6, 2.6, 2.6]}, "seebeck_mass_in_electron_masses": {"300 K": [5.3, 5.3, 5.2, 3.9], "600 K": [3.5, 3.5, 3.5, 2.8], "900 K": [2.7, 2.7, 2.6, 2.2]}, "highest_power_factor_over_relaxation_time_1e10_W_per_m_K2_s": {"300 K": 17, "600 K": 24, "900 K": 28}, "doping_at_that_power_factor_per_cm3": {"300 K": 4e+20, "600 K": 6e+20, "900 K": 7e+20}, "seebeck_coefficient_at_that_power_factor_microvolt_per_K": {"300 K": -180, "600 K": -188, "900 K": -191}, "gap_of_these_bands_eV": 1.98}, "structure": {"cell": {"a": 12.477, "b": 5.365, "c": 7.104, "beta": 106.21}, "sites": [["Ba", "4i", 0.3284, 0, 0.2849], ["Pd", "2a", 0, 0, 0], ["As", "4i", 0.3644, 0, 0.7946], ["O", "4i", 0.2336, 0, 0.6441], ["O", "4i", 0.4567, 0, 0.6657], ["O", "8j", 0.1268, 0.2488, 0.0512]], "relaxed_in": "r²SCAN", "starting_structure": "a calculated one, made by putting other elements into a structure from the Materials Project or the Crystallography Open Database and relaxing it with the learned potential PET-OMat"}, "ground_state": {"method": "r²SCAN", "program": "dft", "energy_above_hull_meV_per_atom": 13, "magnetic_order": "none"}, "notes_on_the_results": {"notes": ["The bands have a gap of 1.98 eV, against a gap of 2.00 eV without spin–orbit coupling.", "Within 0.3 eV of their bottom, the conduction bands have minima at the zone-boundary point k = (0.5, 0.5, 0) (one valley). Here k is in the reciprocal axes of the conventional cell. Valleys with a barrier of under 15 meV between them count as one.", "The values without an axis are for grains of all orientations side by side. In so low a symmetry the axes are the conductivity's principal ones, which are found anew at each doping and temperature. It can conduct under 5% as well along the second and along the third as it does at best, so the coefficient there is of little use."]}, "run_times": {"this_property": ["r²SCAN+SOC single point with band energies (13 atoms, 48 k-points, bands at 57 k-points): 67 s on 4 vCPUs (Intel Xeon Platinum 8375C).", "r²SCAN+SOC single point with band energies (13 atoms, 48 k-points, bands at 157 k-points): 68 s on 16 vCPUs (Intel Xeon Platinum 8275CL).", "BoltzTraP2, band interpolation and Boltzmann transport (13 atoms, 5 bands, 194 irreducible k-points): 3 s on 4 vCPUs (AMD EPYC).", "BoltzTraP2, band interpolation and search for valleys (13 atoms, 5 bands, 194 irreducible k-points): 2 s on 4 vCPUs (AMD EPYC).", "Together these used 23 vCPU-minutes."]}}